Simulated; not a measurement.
{"formula": "YPd2Ga2", "space_group": "I4/mmm", "property": "orbital make-up of the electronic states", "method": {"name": "r²SCAN, with Löwdin's projections of the states", "program": "our DFT code", "known_error": "In our tests on 61 crystals, our DFT code and VASP agreed within 0.05 eV on a centre and 1 point on a share nine times in ten, but another choice of orbitals often changes a share by 10 to 60% of itself, and typically moves a centre by 0.1 eV, or by 0.3 for an early metal's d and 0.7 for a metal's p."}, "notes": ["Our DFT code projects the states on free atoms' orbitals, made orthogonal by Löwdin's method, and our own script averages over energy, so counts and shares are approximate.", "A shell's centre is the mean energy of the middle 80% of its filled states, over all its element's atoms, and its marks are the means around their 10% and 90% points. Its count includes its share of the bonds, so a formally empty shell has one too.", "Energies are from the Fermi level, and states are counted down to −12 eV, or −17 for Y 4d, Ga 4s and Ga 4p. A shell may have gaps between its marks, so its centre is a mean and needn't be a level. Weight in a distant band can pull a mark far out, and the centre too.", "Densities of states are of both spins, and are converged to about 5%, except beside narrow peaks and in dips. Those at the Fermi level are averaged over about 0.1 eV, so beside a steep edge they take in its tail.", "The rest of the states lies in shells that aren't named, such as most elements' outer s, or in no orbital, as between the atoms. Most metals' empty p shells aren't projected on, so their neighbours' counts and shares take in part of that weight.", "The d shell of Y is wide enough to take in part of the neighbours' states, so its weight in the filled states and at the Fermi level can be too high."], "caution": "The crystal's structure or ground state is in some doubt; see the notes after the results.", "structure": {"cell": {"a": 4.169, "c": 10.468}, "sites": [["Y", "2a", 0, 0, 0], ["Pd", "4d", 0, 0.5, 0.25], ["Ga", "4e", 0, 0, 0.3812]], "relaxed_in": "r²SCAN", "starting_structure": "a calculated one from the Alexandria database"}, "values": {"filled_shells": {"Y 4d": {"electrons_per_atom": 1.9, "centre_eV": -2.41, "lower_mark_eV": -6.9, "upper_mark_eV": -0.2}, "Pd 4d": {"electrons_per_atom": 9.2, "centre_eV": -3.52, "lower_mark_eV": -5.0, "upper_mark_eV": -2.2}, "Ga 4s": {"electrons_per_atom": 1.1, "centre_eV": -7.08, "lower_mark_eV": -8.8, "upper_mark_eV": -2.3}, "Ga 4p": {"electrons_per_atom": 2.3, "centre_eV": -2.98, "lower_mark_eV": -6.1, "upper_mark_eV": -0.5}}, "states_at_the_fermi_level_per_eV_per_atom": 0.66, "mean_states_per_eV_per_atom_in_ranges_from_the_fermi_level": {"−1.5 to 0 eV": 0.46, "−0.3 to 0 eV": 0.62, "0 to 0.3 eV": 0.65, "0 to 1.5 eV": 0.47}, "shares_at_the_fermi_level_percent": {"Ga 4p": 34, "Y 4d": 30, "Pd 4d": 27, "Ga 4s": 2, "the rest": 7}, "states_at_the_fermi_level_per_eV_per_atom_of_its_element": {"Y 4d": 0.98, "Pd 4d": 0.44, "Ga 4s": 0.038, "Ga 4p": 0.55}}, "ground_state": {"method": "r²SCAN", "program": "our DFT code", "energy_above_hull_meV_per_atom": 32, "magnetic_order": "none"}, "notes_on_the_results": {"notes": ["Within 1.5 eV of the Fermi level the density of states, per eV and atom and averaged over about 0.1 eV, is highest (0.68) at +0.30 eV. Within 1.5 eV of the Fermi level it is lowest (0.26) at the lower end of that range.", "The remaining notes are on the crystal's structure and ground state.", "Another structure of this formula, one built by analogy with a form of CePd₂Ga₂, in space group P4/nmm, lies 14 meV per atom below the crystal."]}, "run_times": {"this_property": ["Our DFT code, r²SCAN single point with density of states (5 atoms, 9×9×9 k-mesh, 17×17×17 k-mesh for the density of states): 34 s on 4 vCPUs (AMD EPYC)."]}}